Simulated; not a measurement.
{"formula": "Ti5Se4", "space_group": "I4/m", "property": "a calculation that gave no result", "of": {"calculation": "a swap", "settings": {"elements": "electronegative"}}, "method": {"name": "a swap, for the crystal as relaxed in r²SCAN", "program": "dft"}, "caution": "The crystal's structure or ground state is in some doubt; see the notes after the results.", "structure": {"cell": {"a": 9.728, "c": 3.509}, "sites": [["Ti", "2a", 0, 0, 0], ["Ti", "8h", 0.3064, 0.3759, 0], ["Se", "8h", 0.0605, 0.2703, 0]], "relaxed_in": "r²SCAN", "starting_structure": "a calculated one from the Materials Project"}, "ground_state": {"method": "r²SCAN", "program": "dft", "energy_above_hull_meV_per_atom": 0, "magnetic_order": "antiferromagnetic", "kind_of_order_is_decided_in_this_method": false}, "notes_on_the_results": {"notes": ["It was stopped before it finished.", "The remaining notes are on the crystal's structure and ground state.", "The magnetic order is undecided, since the lowest states are too close to rank with confidence. Only some starts reach its moments, and DFT often gives such a metal moments that the real one lacks, so this one's may not be real.", "In its magnetic order, a distortion strains the crystal by up to 1.3% and shifts atoms by up to 0.05 Å, which is averaged out in the structure that is given."]}, "run_times": {"this_calculation": ["The learned potential PET-OMat, relaxations of a supercell with an antisite pair, 2 runs (54 atoms): 36 s (10 defect positions) and 47 s (6 defect positions) on 16 vCPUs (AMD EPYC).", "r²SCAN relaxation in a fixed cell, with its SCF unconverged, 3 runs (54 atoms, 3×3×3 k-mesh, spin-polarised): from 91 min (2 steps) to 4.1 h (15 steps) on 16 vCPUs (AMD EPYC), summing to 7.7 h.", "r²SCAN relaxation in a fixed cell, 15 runs (54 atoms, 3×3×3 k-mesh, spin-polarised): from 29 min (4 steps) to 2.9 h (9 steps) on 16 vCPUs, summing to 22 h.", "r²SCAN single point, 13 runs (spin-polarised): from 25 s (18 atoms, 81 k-points) to 39 min (54 atoms, 3×3×3 k-mesh) on 16 vCPUs, summing to 4.0 h.", "r²SCAN single point, 6 runs (54 atoms, spin-polarised): from 43 min to 97 min (both of those: 3×3×3 k-mesh) on 32 vCPUs, summing to 6.3 h.", "r²SCAN single point, with its SCF unconverged, 4 runs (54 atoms, 3×3×3 k-mesh, spin-polarised): 33 to 41 min each on 16 vCPUs (AMD EPYC), summing to 2.5 h.", "r²SCAN relaxation in a fixed cell, unfinished, 3 runs (54 atoms, 3×3×3 k-mesh, spin-polarised): 5.0 h each on 32 vCPUs, summing to 15 h.", "Together these used 1260 vCPU-hours."]}}